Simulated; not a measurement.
{"formula": "C10H8O6Zn", "space_group": "C2/c", "property": "electric field gradients and quadrupole couplings", "method": {"name": "r²SCAN+rVV10", "program": "dft", "known_error": "In our tests on 74 crystals, 83 quadrupole couplings of various elements lay typically 10% from the measured ones, and within 25% four times in five, though small ones can be far off."}, "notes": ["The gradients are for atoms at rest. Vzz is the tensor's principal value of largest size. A coupling is the size of eQVzz/h, for the isotope's tabulated quadrupole moment Q (Stone, IAEA, INDC(NDS)-0833, 2021). A site's number counts its element's sites in the structure's order.", "Our tests had no ²H. Where water or a CH₃, NH₃ or NH₄ group turns, a measured coupling is an average, and can be far smaller.", "The remaining notes are on the crystal's structure and ground state.", "The gap in r²SCAN+rVV10 is typically 20 to 30% too narrow, by our tests."], "structure": {"cell": {"a": 16.44, "b": 8.464, "c": 7.261, "beta": 97.66}, "sites": [["Zn", "4e", 0, 0.0859, 0.25], ["H", "8f", 0.0524, 0.3965, 0.018], ["H", "8f", 0.1393, 0.5078, 0.122], ["H", "8f", 0.1533, 0.3256, 0.0046], ["H", "8f", 0.24, 0.0989, 0.7852], ["C", "8f", 0.0965, 0.128, 0.5945], ["C", "8f", 0.1145, 0.3898, 0.0905], ["C", "8f", 0.1741, 0.1936, 0.5405], ["C", "8f", 0.178, 0.2791, 0.3752], ["C", "8f", 0.2461, 0.1662, 0.6613], ["O", "8f", 0.0278, 0.1641, 0.5037], ["O", "8f", 0.1024, 0.0375, 0.7337], ["O", "8f", 0.1077, 0.3055, 0.2583]], "relaxed_in": "r²SCAN+rVV10", "starting_structure": "a measured one from the Crystallography Open Database"}, "values": {"sites": {"Zn": {"Vzz_1e21_V_per_m2": 4.01, "asymmetry": 0.64, "Vzz_axis": "along b", "isotope": "67Zn", "quadrupole_coupling_size_MHz": 11.8, "highest_NQR_line_MHz": 3.32}, "H1": {"Vzz_1e21_V_per_m2": 2.79, "asymmetry": 0.09, "isotope": "2H", "quadrupole_coupling_size_MHz": 0.193, "highest_NQR_line_MHz": 0.149}, "H2": {"Vzz_1e21_V_per_m2": 2.7, "asymmetry": 0.09, "isotope": "2H", "quadrupole_coupling_size_MHz": 0.187, "highest_NQR_line_MHz": 0.144}, "H3": {"Vzz_1e21_V_per_m2": 2.68, "asymmetry": 0.09, "isotope": "2H", "quadrupole_coupling_size_MHz": 0.185, "highest_NQR_line_MHz": 0.143}, "H4": {"Vzz_1e21_V_per_m2": 2.87, "asymmetry": 0.07, "isotope": "2H", "quadrupole_coupling_size_MHz": 0.198, "highest_NQR_line_MHz": 0.152}, "C1": {"Vzz_1e21_V_per_m2": 3.68, "asymmetry": 0.34}, "C2": {"Vzz_1e21_V_per_m2": 4.8, "asymmetry": 0.16}, "C3": {"Vzz_1e21_V_per_m2": 1.77, "asymmetry": 0.5}, "C4": {"Vzz_1e21_V_per_m2": -3.2, "asymmetry": 0.27}, "C5": {"Vzz_1e21_V_per_m2": 2.42, "asymmetry": 0.22}, "O1": {"Vzz_1e21_V_per_m2": -14.8, "asymmetry": 0.53, "isotope": "17O", "quadrupole_coupling_size_MHz": 9.16, "highest_NQR_line_MHz": 2.62}, "O2": {"Vzz_1e21_V_per_m2": -10.9, "asymmetry": 0.79, "isotope": "17O", "quadrupole_coupling_size_MHz": 6.73, "highest_NQR_line_MHz": 1.84}, "O3": {"Vzz_1e21_V_per_m2": 17.3, "asymmetry": 0.69, "isotope": "17O", "quadrupole_coupling_size_MHz": 10.7, "highest_NQR_line_MHz": 2.99}}}, "ground_state": {"method": "r²SCAN+rVV10", "program": "dft", "energy_above_hull_meV_per_atom": 234, "magnetic_order": "none"}, "run_times": {"this_property": ["r²SCAN+rVV10 single point with electric field gradients (50 atoms, 80 k-points): 16 s on 16 vCPUs (AMD EPYC)."]}}